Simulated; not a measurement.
{"formula": "(H3O)In(HPO3)2", "space_group": "P6_3mc", "property": "piezoelectric response", "method": {"name": "r²SCAN+rVV10, from the Berry phases and stresses of strained cells, the Born charges and the vibrations at Γ, at 0 K, with the response to a field in r²SCAN", "program": "dft", "known_error": "In our tests of r²SCAN on three crystals like wurtzite, d₃₃ was 2 to 20% from the measured one, and a soft crystal's coefficients, or those whose electrons' and atoms' parts largely cancel, can be much further off."}, "notes": ["The remaining notes are on the crystal's structure and ground state.", "The gap in r²SCAN+rVV10 is typically 20 to 30% too narrow, by our tests."], "caution": "The crystal's structure or ground state is in some doubt; see the notes after the results.", "structure": {"cell": {"a": 5.52, "c": 12.239}, "sites": [["In", "2b", "1/3", "2/3", 0], ["H", "2a", 0, 0, 0.0477], ["H", "2b", "1/3", "2/3", 0.7421], ["H", "6c", 0.2346, 0.7654, 0.3335], ["P", "2a", 0, 0, 0.4336], ["P", "2b", "1/3", "2/3", 0.6285], ["O", "2b", "1/3", "2/3", 0.3091], ["O", "6c", 0.1515, 0.8485, 0.8916], ["O", "6c", 0.4858, 0.5142, 0.5941]], "relaxed_in": "r²SCAN+rVV10", "starting_structure": "a measured one from the Crystallography Open Database"}, "values": {"largest_longitudinal_e_C_per_m2": null, "largest_longitudinal_d_pC_per_N": null, "largest_shear_d_pC_per_N": null, "size_of_hydrostatic_d_pC_per_N": null, "largest_longitudinal_g_mV_m_per_N": null, "largest_thickness_coupling_k2_percent": null, "largest_shear_thickness_coupling_k2_percent": null, "largest_clamped_film_e31f_C_per_m2": null, "largest_harvesting_figure_GPa": null, "e_C_per_m2": null, "d_pC_per_N": null}, "ground_state": {"method": "r²SCAN+rVV10", "program": "dft", "energy_above_hull_meV_per_atom": 55, "magnetic_order": "none"}, "notes_on_the_results": {"notes": ["No reliable coefficients were found. A vibration at Γ is imaginary, at 519i cm⁻¹, so in r²SCAN+rVV10 the crystal would distort, unless zero-point motion or heat holds it. The response to a strain is given only at a minimum. That vibration's kinetic energy is 87% H and 13% O. Moving the atoms along the vibration at 519i cm⁻¹ would lower the space group to P6_3.", "The remaining notes are on the crystal's structure and ground state.", "Its cell's c ends 7% shorter than in the measured structure from which it began. The calculation leaves out thermal and zero-point expansion."]}, "run_times": {"this_property": ["r²SCAN+rVV10 finite-difference Γ-point phonons with their ground state (30 atoms, 32 k-points): 77 s on 16 vCPUs (AMD EPYC).", "r²SCAN DFPT permittivity and Born charges with their ground state (30 atoms, 32 k-points, further k-points of its own for the field's response): 17 s on 16 vCPUs (AMD EPYC).", "Together these used 25 vCPU-minutes."]}}